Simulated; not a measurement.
{"formula": "La2ZrPt3Ge4", "space_group": "P-4m2", "property": "orbital make-up of the electronic states", "method": {"name": "r²SCAN, with Löwdin's projections of the states", "program": "our DFT code", "known_error": "In our tests on 61 crystals, our DFT code and VASP agreed within 0.05 eV on a centre and 1 point on a share nine times in ten, but another choice of orbitals often changes a share by 10 to 60% of itself, and typically moves a centre by 0.1 eV, or by 0.3 for an early metal's d and 0.7 for a metal's p."}, "notes": ["Our DFT code projects the states on free atoms' orbitals, made orthogonal by Löwdin's method, and our own script averages over energy, so counts and shares are approximate.", "A shell's centre is the mean energy of the middle 80% of its filled states, over all its element's atoms, and its marks are the means around their 10% and 90% points. Its count includes its share of the bonds, so a formally empty shell has one too.", "Energies are from the Fermi level, and states are counted down to −12 eV, or −17 for La 5d, Zr 4d, Ge 4s and Ge 4p. A shell may have gaps between its marks, so its centre is a mean and needn't be a level. Weight in a distant band can pull a mark far out, and the centre too.", "Densities of states are of both spins, and are converged to about 5%, except beside narrow peaks and in dips. Those at the Fermi level are averaged over about 0.1 eV, so beside a steep edge they take in its tail.", "The rest of the states lies in shells that aren't named, such as most elements' outer s, or in no orbital, as between the atoms. Most metals' empty p shells aren't projected on, so their neighbours' counts and shares take in part of that weight.", "The d shell of La is wide enough to take in part of the neighbours' states, so its weight in the filled states and at the Fermi level can be too high.", "The f shell of La is empty in the free atom, so its count is mixed in from other states, and its weight in the filled states and at the Fermi level depends much on the projection.", "These states are calculated without spin–orbit coupling, which would split Pt 5d."], "structure": {"cell": {"a": 4.333, "c": 10.855}, "sites": [["La", "2g", 0, 0.5, 0.2664], ["Zr", "1a", 0, 0, 0], ["Pt", "1b", 0.5, 0.5, 0], ["Pt", "2g", 0, 0.5, 0.617], ["Ge", "1c", 0.5, 0.5, 0.5], ["Ge", "1d", 0, 0, 0.5], ["Ge", "2g", 0, 0.5, 0.8506]], "relaxed_in": "r²SCAN", "starting_structure": "a calculated one from the Alexandria database"}, "values": {"filled_shells": {"La 5d": {"electrons_per_atom": 2.1, "centre_eV": -2.71, "lower_mark_eV": -7.9, "upper_mark_eV": -0.5}, "La 4f": {"electrons_per_atom": 0.2, "centre_eV": -1.73, "lower_mark_eV": -5.2, "upper_mark_eV": -0.2}, "Zr 4d": {"electrons_per_atom": 3.0, "centre_eV": -2.1, "lower_mark_eV": -6.1, "upper_mark_eV": -0.3}, "Pt 5d": {"electrons_per_atom": 8.9, "centre_eV": -3.8, "lower_mark_eV": -5.6, "upper_mark_eV": -1.9}, "Ge 4s": {"electrons_per_atom": 1.4, "centre_eV": -8.88, "lower_mark_eV": -10.9, "upper_mark_eV": -3.1}, "Ge 4p": {"electrons_per_atom": 2.8, "centre_eV": -3.24, "lower_mark_eV": -6.2, "upper_mark_eV": -0.7}}, "states_at_the_fermi_level_per_eV_per_atom": 0.4, "mean_states_per_eV_per_atom_in_ranges_from_the_fermi_level": {"−1.5 to 0 eV": 0.57, "−0.3 to 0 eV": 0.48, "0 to 0.3 eV": 0.28, "0 to 1.5 eV": 0.43}, "shares_at_the_fermi_level_percent": {"Ge 4p": 26, "Zr 4d": 22, "La 5d": 21, "Pt 5d": 18, "La 4f": 4, "Ge 4s": 3, "the rest": 6}, "states_at_the_fermi_level_per_eV_per_atom_of_its_element": {"La 5d": 0.42, "La 4f": 0.077, "Zr 4d": 0.86, "Pt 5d": 0.24, "Ge 4s": 0.035, "Ge 4p": 0.26}}, "ground_state": {"method": "r²SCAN", "program": "our DFT code", "energy_above_hull_meV_per_atom": 71, "magnetic_order": "none"}, "notes_on_the_results": {"notes": ["Within 1.5 eV of the Fermi level the density of states, per eV and atom and averaged over about 0.1 eV, is highest (0.80) at +0.75 eV. It stays above half of that from +0.63 to +1.28 eV. Within 1.5 eV of the Fermi level it is lowest (0.23) at +0.45 eV."]}, "run_times": {"this_property": ["Our DFT code, r²SCAN single point with density of states (10 atoms, 256 k-points, 1,350-point k-mesh for the density of states): 34 s on 16 vCPUs (AMD EPYC)."]}}